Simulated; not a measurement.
{"formula": "Zn3As2O6", "space_group": "P2_1/c", "property": "relaxed structure and formation energy", "method": {"name": "r²SCAN", "program": "dft", "known_error": "On oxides and halides in our tests, it missed measured formation enthalpies by 0.07 eV per atom and volumes by 1% on average. Its competing phases and elements may have used any of our builds. Put on one zero, their energies agreed within 0.13 meV per atom in nine of ten, but about one magnetic run in fifty ended in another state."}, "notes": ["A learned potential took the relaxation's first steps, and DFT finished it. No distortion of lower symmetry was looked for, except any that an order of spins or orbitals brings, so the crystal may be unstable against one.", "The hull is built from a list of measured and predicted phases of these elements, in the same method. Most of those were relaxed by a learned potential and then loosely by DFT, which in a few left the potential's cell as it was.", "A label such as Zn1 counts that element's sites, in the structure's order.", "The formation energy is relative to hcp Zn, black As (not its usual form) and O₂ molecules.", "The gap in r²SCAN is typically 20 to 30% too narrow, by our tests."], "values": {"formation_energy_eV_per_atom": -1.514, "energy_above_hull_meV_per_atom": 0, "cohesive_energy_eV_per_atom": 3.99, "band_gap_eV": 4.17, "gap_is_direct": true, "least_direct_gap_eV": 4.17, "density_g_per_cm3": 4.33, "volume_Å3_per_atom": 15.41, "magnetic_order": "none", "dimensions_of_bonding": 3, "is_polar": false, "nearest_neighbours_Å": {"As–O": 1.77, "Zn–O": 1.94}, "neighbours": {"Zn1, Zn2 and Zn3": "4 O at 1.94 to 2.00 Å [ZnO₄, with angles of 84 to 130°]", "As1 and As2": "3 O at 1.77 to 1.78 Å [AsO₃ trigonal pyramid]", "O1, O2, O3, O4, O5 and O6": "1 As at 1.77 to 1.78 Å and 2 Zn at 1.94 to 2.00 Å"}, "shortest_distances_of_other_pairs_Å": {"Zn–Zn": 2.91}, "lowest_mixture_of_other_formulas": [{"formula": "ZnAs2O4", "space_group": "P2_1/c", "share_of_atoms": 0.636, "formation_energy_eV_per_atom": -1.404, "structure_is_from": "the Materials Project"}, {"formula": "ZnO", "space_group": "P6_3mc", "share_of_atoms": 0.364, "formation_energy_eV_per_atom": -1.636, "structure_is_from": "the Materials Project"}], "energy_above_that_mixture_meV_per_atom": -25}, "measured": ["Measured at 120 K: a = 8.244 Å, b = 5.178 Å, c = 15.822 Å and β = 97.44° (Harrison, Acta Crystallographica C, 2010; COD 2017663). The relaxed volume is 1.2% larger. In the measured cell, the relaxed fractional coordinates put every atom within 0.09 Å of its measured place.", "Measured on Zn3(AsO3)2 (reinerite, Pbam): density 4.27 g/cm³ (specific gravity).", "Measured on Zn3(AsO3)2 (reinerite, Pbam): density 4.28 g/cm³ (calculated from X-ray cell).", "Measured: volume 15.22 Å³/atom (120 K, diffraction)."], "structure": {"cell": {"a": 8.292, "b": 5.185, "c": 15.912, "beta": 97.62}, "sites": [["Zn", "4e", 0.0116, 0.0388, 0.3107], ["Zn", "4e", 0.1098, 0.1182, 0.0683], ["Zn", "4e", 0.3694, 0.1368, 0.241], ["As", "4e", 0.2407, 0.5301, 0.37], ["As", "4e", 0.3314, 0.6236, 0.1077], ["O", "4e", 0.0852, 0.6797, 0.2983], ["O", "4e", 0.1136, 0.0179, 0.9494], ["O", "4e", 0.1377, 0.0263, 0.6064], ["O", "4e", 0.2213, 0.2163, 0.3241], ["O", "4e", 0.2751, 0.5687, 0.6449], ["O", "4e", 0.4254, 0.4921, 0.2054]], "relaxed_in": "r²SCAN", "before_relaxation": {"source": "a measured one from the Crystallography Open Database", "space_group": "P2_1/c", "cell": {"a": 8.244, "b": 5.178, "c": 15.822, "beta": 97.44}, "sites": [["Zn", "4e", 0.0107, 0.0498, 0.3115], ["Zn", "4e", 0.1095, 0.1274, 0.0664], ["Zn", "4e", 0.3699, 0.145, 0.2401], ["As", "4e", 0.2416, 0.5411, 0.3694], ["As", "4e", 0.3334, 0.6336, 0.1062], ["O", "4e", 0.0885, 0.6944, 0.2989], ["O", "4e", 0.1165, 0.004, 0.949], ["O", "4e", 0.139, 0.0178, 0.6039], ["O", "4e", 0.2211, 0.2327, 0.3234], ["O", "4e", 0.2771, 0.56, 0.6436], ["O", "4e", 0.4235, 0.5023, 0.204]]}}, "notes_on_the_results": {"notes": ["Through their 4 O, Zn1 and Zn3 each share corners with 4 Zn (Zn–O–Zn 108 to 117°) and 4 As. Through its 4 O, Zn2 shares an edge with 1 Zn, and corners with 2 Zn (Zn–O–Zn 108 to 113°) and 4 As. Through its 3 O, each As shares corners with 6 Zn.", "Another structure of this formula, a measured one (COD 9000591) in space group Pbam, lies 3 meV per atom below the crystal, which counts as a tie, and its volume is about 2% larger.", "The relaxed crystal is itself among the listed phases, one from the Materials Project, and the Materials Project or the COD lists a sample in its space group.", "No moments survive from a start with parallel spins.", "The band gap is direct, at Γ."]}, "run_times": {"relaxation_and_ground_state": ["The learned potential PET-MAD, first guess at the structure, which DFT may not use (44 atoms): 14 s on 4 vCPUs (Intel Xeon).", "r²SCAN single point, 2 runs (44 atoms): 16 s (18 k-points, spin-polarised) and 25 s (60 k-points) on 16 vCPUs (AMD EPYC).", "r²SCAN relaxation (44 atoms, 18 k-points, 5 steps): 19 s on 16 vCPUs (AMD EPYC).", "r²SCAN single point with band energies, 2 runs (44 atoms, 18 k-points): 18 s (bands at 20 k-points) and 25 s (bands at 42 k-points) on 16 vCPUs (AMD EPYC).", "Together these used 28 vCPU-minutes."]}}